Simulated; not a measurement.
{"formula": "Y8Ru", "space_group": "P-62m", "property": "plasma frequency and Fermi velocity", "method": {"name": "r²SCAN", "program": "The DFT code and BoltzTraP2 26.3.1", "known_error": "In our tests on 28 metals, its plasma frequencies missed the measured ones by 13% in the median and were mostly too high, most of all in the magnets Fe and FeSn, at 1.7 and 2.6 times the measured."}, "notes": ["BoltzTraP2 interpolated the bands from 492 irreducible k-points. The sums over the Fermi surface are at 300 K, without spin–orbit coupling. The plasma frequency is Drude's, unscreened. All electrons are taken to have one mean free path λ, which isn't calculated. Correlations that make electrons heavier are left out.", "These are the figures of the magnetic order that is given, and can change much with that order."], "caution": "The crystal's structure or ground state is in some doubt; see the notes after the results.", "structure": {"cell": {"a": 9.157, "c": 3.735}, "sites": [["Y", "2c", "1/3", "2/3", 0], ["Y", "3f", 0.2363, 0, 0], ["Y", "3g", 0.6168, 0, 0.5], ["Ru", "1b", 0, 0, 0.5]], "relaxed_in": "r²SCAN", "starting_structure": "a calculated one from the Open Quantum Materials Database"}, "values": {"plasma_frequency_eV": 1.38, "rms_fermi_velocity_1e5_m_per_s": 1.62, "resistivity_times_mean_free_path_1e-16_ohm_m2": 44.6, "lowest_plasma_frequency_eV": 1.0, "highest_plasma_frequency_eV": 1.93, "resistivity_times_mean_free_path_along_best_axis_1e-16_ohm_m2": 23.6, "resistivity_times_mean_free_path_along_worst_axis_1e-16_ohm_m2": 80.1}, "ground_state": {"method": "r²SCAN", "program": "dft", "energy_above_hull_meV_per_atom": 72, "magnetic_order": "antiferromagnetic"}, "notes_on_the_results": {"notes": ["The plasma frequency is 1.00 eV in the ab plane and 1.93 along c, with a root mean square of 1.38. On their own k-mesh, these sums have 0.84 states per eV and atom at the Fermi level.", "The resistivity times λ is 80.1 × 10⁻¹⁶ Ω m² in the ab plane and 23.6 along c, with a harmonic mean of 44.6.", "The remaining notes are on the crystal's structure and ground state.", "DFT often gives a metal weak moments that the real one lacks, so this one's may not be real.", "In its magnetic order, a distortion strains the crystal by up to 0.4% and shifts atoms by up to 0.07 Å, which is averaged out in the structure that is given."]}, "run_times": {"this_property": ["r²SCAN single point with band energies, 8 runs (18 atoms, 160 k-points, spin-polarised): from 84 s (bands at 40 k-points) to 4.0 min (bands at 320 k-points) on 16 vCPUs (AMD EPYC), summing to 20 min.", "BoltzTraP2, band interpolation and Boltzmann transport, 4 runs (18 atoms): from 5 s (30 bands, 40 irreducible k-points) to 8 s (32 bands, 492 irreducible k-points) on 4 vCPUs (AMD EPYC), summing to 24 s.", "Together these used 5.3 vCPU-hours."]}}